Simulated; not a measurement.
{"formula": "RbFe2SnBr8", "space_group": "P1", "property": "relaxed structure and formation energy", "method": {"name": "r²SCAN+U+rVV10 (U = 2.5 eV on Fe)", "program": "dft", "known_error": "On oxides and halides with a U in our tests, it missed measured formation enthalpies by 0.03 eV per atom and volumes by 2% on average. Its competing phases and elements may have used any of our builds. Put on one zero, their energies agreed within 0.13 meV per atom in nine of ten, but about one magnetic run in fifty ended in another state."}, "notes": ["A learned potential took the relaxation's first steps, and DFT finished it. No distortion of lower symmetry was looked for, except any that an order of spins or orbitals brings, so the crystal may be unstable against one.", "The values with spin–orbit coupling rest on a further run, with no atom moved and the spins started along c. All the others leave it out.", "The hull is built from a list of measured and predicted phases of these elements, in the same method. Most of those were relaxed by a learned potential and then loosely by DFT, which in a few left the potential's cell as it was.", "The energies of the metals with a U, and of O₂, F₂ and Cl₂, each have a shift that is fitted to measured formation enthalpies.", "A label such as Fe1 counts that element's sites, in the structure's order.", "The formation energy is relative to bcc Rb, Fe's fitted energy, grey Sn and solid Br₂.", "Our list of phases has no other structure of this formula, so none was compared.", "Its gap is called direct or indirect in the zone of the magnetic cell, which is twice as large as the crystal's primitive cell and folds its bands.", "In our tests on five chlorides and bromides, the gap in r²SCAN with a U was up to 1.5 eV too narrow.", "r²SCAN+U+rVV10 can choose the wrong magnetic order, or give one to a crystal that really has none.", "With a U, an order of the d orbitals can distort a crystal far more than it really does."], "caution": "Some of these results are doubtful; see the notes after them.", "values": {"formation_energy_eV_per_atom": -0.944, "energy_above_hull_meV_per_atom": 104, "band_gap_eV": 1.53, "gap_is_direct": false, "least_direct_gap_eV": 1.55, "density_g_per_cm3": 3.94, "volume_Å3_per_atom": 33.56, "magnetic_order": "antiferromagnetic", "kind_of_order_is_decided_in_this_method": true, "net_moment_μB_per_formula_unit": 0.0, "formation_energy_with_spin_orbit_eV_per_atom": -0.939, "band_gap_with_spin_orbit_eV": 1.52, "dimensions_of_bonding": 2, "is_polar": true, "nearest_neighbours_Å": {"Fe–Br": 2.34, "Sn–Br": 2.76, "Rb–Br": 3.42}, "neighbours": {"Rb": "8 Br at 3.42 to 3.89 Å [1 more Br at 4.31 Å]", "Fe1": "4 Br at 2.39 to 2.50 Å [FeBr₄ tetrahedron, angles 102 to 117°]", "Fe2": "4 Br at 2.34 to 2.37 Å [FeBr₄ tetrahedron]", "Sn": "5 Br (3 at 2.76 to 2.85 and 2 at 3.25 to 3.26 Å) [2 more Br at 3.52 to 3.62 Å]", "Br1": "1 Fe at 2.46 Å, 1 Sn at 2.85 Å (Fe–Br–Sn 129°) and 1 Rb at 3.47 Å", "Br2": "1 Fe at 2.34 Å and 1 Rb at 3.43 Å", "Br3 and Br6": "1 Fe at 2.35 to 2.39 Å and 2 Rb at 3.42 to 3.61 Å", "Br4": "1 Fe at 2.49 Å and 1 Sn at 2.76 Å (Fe–Br–Sn 117°)", "Br5": "1 Fe at 2.36 Å, 1 Sn at 3.26 Å (Fe–Br–Sn 101°) and 1 Rb at 3.86 Å", "Br7": "1 Fe at 2.50 Å, 1 Sn at 2.81 Å (Fe–Br–Sn 100°) and 1 Rb at 3.89 Å", "Br8": "1 Fe at 2.37 Å and 1 Sn at 3.25 Å (Fe–Br–Sn 118°)"}, "lowest_mixture_of_other_formulas": [{"formula": "FeBr2", "space_group": "P-3m1", "share_of_atoms": 0.5, "formation_energy_eV_per_atom": -0.838, "structure_is_from": "the Materials Project"}, {"formula": "Rb2SnBr6", "space_group": "Fm-3m", "share_of_atoms": 0.375, "formation_energy_eV_per_atom": -1.399, "structure_is_from": "the Materials Project"}, {"formula": "SnBr2", "space_group": "Pnma", "share_of_atoms": 0.125, "formation_energy_eV_per_atom": -0.832, "structure_is_from": "the Materials Project"}], "energy_above_that_mixture_meV_per_atom": 104}, "structure": {"cell": {"a": 6.228, "b": 6.507, "c": 11.133, "alpha": 87.2, "beta": 86.32, "gamma": 63.47}, "sites": [["Rb", "1a", 0, 0, 0], ["Fe", "1a", 0.2313, 0.3539, 0.2563], ["Fe", "1a", 0.6454, 0.5878, 0.7432], ["Sn", "1a", 0.8907, 0.057, 0.4724], ["Br", "1a", 0.1578, 0.753, 0.2838], ["Br", "1a", 0.2698, 0.9015, 0.7165], ["Br", "1a", 0.3933, 0.2251, 0.0588], ["Br", "1a", 0.4635, 0.0669, 0.4127], ["Br", "1a", 0.5992, 0.2491, 0.7283], ["Br", "1a", 0.7646, 0.6022, 0.9373], ["Br", "1a", 0.8177, 0.3804, 0.2831], ["Br", "1a", 0.9361, 0.5739, 0.5919]], "relaxed_in": "r²SCAN+U+rVV10 (U = 2.5 eV on Fe)", "before_relaxation": {"source": "a calculated one from the Alexandria database", "space_group": "P-3", "cell": {"a": 6.964, "c": 10.29}, "sites": [["Rb", "1a", 0, 0, 0], ["Fe", "2d", "1/3", "2/3", 0.2471], ["Sn", "1b", 0, 0, 0.5], ["Br", "2d", "1/3", "2/3", 0.0184], ["Br", "6g", 0.0033, 0.3384, 0.3193]]}}, "notes_on_the_results": {"notes": ["The crystal's relaxation began in space group P-3 with 12 atoms in the primitive cell, and didn't keep that symmetry.", "Through its 4 Br, Fe1 shares corners with 3 Sn. Through its 4 Br, Fe2 shares corners with 2 Sn. Through its 5 Br, Sn shares corners with 5 Fe. That count leaves out Rb.", "The strongest bonds, judged by their lengths, form layers, and the shortest contact between those is Sn–Br at 3.25 Å.", "Occupations of the d shells' natural orbitals, out of 1 for each spin, with U = 2.5 eV on Fe: Fe1, majority 1.00 × 4, 0.99 and minority 0.98, 0.11, 0.10, 0.07, 0.05; Fe2, majority 1.00 × 5 and minority 0.28, 0.27, 0.25, 0.13, 0.12.", "The electrons with a U may settle in several states, and this is the lowest that a search found in this cell. The orbitals with a U have less symmetry than the starting structure, and the atoms were free to follow."]}, "run_times": {"relaxation_and_ground_state": ["The learned potential PET-OMat, first guess at the structure, which DFT may not use (12 atoms): 8 s on 4 vCPUs (Intel Xeon).", "r²SCAN+U+rVV10 single point (12 atoms, 24 k-points, spin-polarised): 99 s on 4 vCPUs (Intel Xeon).", "r²SCAN+U+rVV10 search for the lowest filling of the orbitals, 3 runs (spin-polarised, light settings): from 3.0 min (24 atoms, 4 k-points) to 13 min (12 atoms, 12 k-points) on 4 vCPUs (Intel Xeon), summing to 23 min.", "r²SCAN+U+rVV10 single point, 7 runs (12 atoms): from 30 s (18 k-points, light settings) to 2.2 min (24 k-points, spin-polarised) on 4 vCPUs (Intel Xeon), summing to 7.4 min.", "r²SCAN+U+rVV10 single point, 30 runs (spin-polarised): from 14 s (12 atoms, 24 k-points, light settings) to 57 s (24 atoms, 36 k-points, light settings) on 16 vCPUs, summing to 13 min.", "r²SCAN+U+rVV10 relaxation, 6 runs (spin-polarised): from 74 s (12 atoms, 108 k-points, 2 steps) to 4.4 min (12 atoms, 48 k-points, 23 steps) on 16 vCPUs (Intel Xeon), summing to 13 min.", "r²SCAN+U+rVV10 single point with band energies, 3 runs (24 atoms, spin-polarised): from 30 s (8 k-points, bands at 12 k-points) to 2.5 min (54 k-points, bands at 82 k-points) on 16 vCPUs (Intel Xeon), summing to 5.1 min.", "r²SCAN+U+rVV10+SOC single point with band energies (24 atoms, 8 k-points, bands at 12 k-points): 75 s on 16 vCPUs (Intel Xeon).", "Together these used 11 vCPU-hours."]}}